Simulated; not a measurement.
{"material": "amorphous Si₇₅Al₁₇Ge₈ oxide", "family": "silicate glasses and oxynitrides", "design": {"base": "Si", "second": "Al", "second_percent": 17, "third": "Ge", "third_percent": 8, "fourth": null, "fourth_percent": 0, "nitrogen": 0}, "nominal_atomic_percent": {"Al": 5.83, "Ge": 2.74, "O": 65.69, "Si": 25.73}, "method": "One cell of this glass, which learned potentials quenched from the melt and DFT then relaxed. One cell's values scatter about the glass's. Springs kept the hot anions from pairing. So fast a quench leaves more disorder than a real glass has, and the composition may really crystallise or unmix. VASP then calculated the cells in r²SCAN+rVV10 at one k-point, without spin. A cell counts as relaxed if no force is over 0.15 eV/Å. A learned potential proposes how the ions follow a strain or a field, and directions in which it slides are pinned. That can leave one cell's modulus a fifth too high. The moduli are Voigt's averages, an upper bound. Neighbours are counted within 1.32 times the cation's usual distance to its three nearest anions, and their means are over the cations. The mean bond length averages each kind of bond's median. The formation energy is from the elements' crystals and molecules, whose runs had their own cutoff and k-meshes, with no correction. The electrons' responses are plain r²SCAN's. The spectrum is of independent electrons on a finer mesh, with the empty bands raised by HSE06's shift. Tauc's line is fitted where α is 30,000 to 200,000 per cm, and no gap is given where it ends well below the cells' lowest transitions. The index is at 633 nm, from ε∞ in a finite field, with that spectrum's dispersion.", "check_against_measurements": {"summary": "Against measurements on dense films and bulk glasses of oxides and oxynitrides, this method's mean error, and its root-mean-square error in a change, were: density 1% low and 5% (45 cases); Young's modulus 18% low and 21% (29 cases); index 1% high and 3% (34 cases); dielectric constant κ 3% low and 37% (76 cases); Tauc gap 13% low and 23% (31 cases, and 1 with no value). Over amorphous materials of all sorts, they were 1% high and 2% for 50 bond lengths, and 1% high and 13% for 53 coordination numbers. No formation energy or thermal conductivity was compared.", "properties": {"density": {"bar": "met", "least_change_taken_as_resolved": "12%"}, "Young's modulus": {"bar": "missed, with an error in a change of 21% (23% among films), against a bar of 11% and 64% for predicting no change", "least_change_taken_as_resolved": "26%"}, "refractive index": {"bar": "missed, with an error in a change of 4.1% among films, against a bar of 3.5% and 19% for predicting no change", "least_change_taken_as_resolved": "7%"}, "dielectric constant κ": {"bar": "missed, with an error in a change of 37% (45% among films), against a bar of 15% and 90% for predicting no change", "least_change_taken_as_resolved": "57%"}, "Tauc gap": {"bar": "missed, with an error in a change of 23%, against a bar of 9% and 39% for predicting no change", "least_change_taken_as_resolved": "26%"}, "mean bond length": {"bar": "missed, with an error in a change of 2.7% among films, against a bar of 2% and 22% for predicting no change", "least_change_taken_as_resolved": "4%"}, "mean coordination number": {"bar": "missed, with an error in a change of 13% (15% among films), against a bar of 10% and 69% for predicting no change", "least_change_taken_as_resolved": "17%"}}}, "atoms_in_the_cell": {"Al": 6, "Ge": 2, "O": 65, "Si": 26}, "density_g_per_cm3": 2.347, "youngs_modulus_gpa": 66.174, "mean_coordination": 4.0, "mean_bond_length_angstrom": 1.65, "formation_energy_ev_per_atom": -2.893, "static_dielectric_constant": 4.168, "refractive_index": 1.487, "tauc_gap_ev": 5.922, "bulk_modulus_gpa": 39.439, "shear_modulus_gpa": 27.113, "electronic_dielectric_constant": 2.187, "hse06_gap_between_levels_at_gamma_ev": 5.844, "failures": [], "structure_from_the_learned_potential": {"cubic_cell_side_angstrom": 11.363, "positions_angstrom": {"Al": [[4.32, 11.036, 9.237], [1.453, 7.39, 7.916], [9.176, 9.816, 0.983], [8.931, 9.3, 9.66], [8.052, 5.886, 4.959], [4.814, 5.193, 4.026]], "Ge": [[6.397, 2.213, 1.556], [5.796, 6.304, 6.44]], "O": [[6.992, 2.494, 8.449], [5.054, 7.613, 0.986], [9.414, 2.067, 4.367], [5.353, 2.929, 0.356], [7.391, 3.613, 2.034], [9.992, 3.653, 2.331], [5.402, 1.214, 2.578], [6.243, 6.066, 4.679], [7.873, 10.141, 10.877], [10.277, 10.352, 9.444], [4.226, 9.879, 5.656], [8.922, 5.857, 1.288], [9.036, 2.062, 6.898], [5.187, 3.038, 6.67], [9.029, 3.672, 11.302], [11.316, 6.734, 0.413], [3.012, 2.209, 2.681], [6.185, 10.0, 1.344], [6.91, 4.692, 10.278], [6.256, 5.142, 7.698], [3.596, 9.781, 1.029], [2.916, 10.211, 9.855], [6.738, 9.395, 6.214], [4.507, 5.346, 11.254], [5.107, 9.988, 8.159], [9.066, 3.869, 8.744], [9.077, 8.975, 5.429], [0.883, 8.217, 6.536], [7.337, 0.966, 0.787], [4.188, 5.377, 5.809], [0.164, 1.324, 10.168], [6.991, 1.868, 5.24], [4.708, 8.885, 3.245], [9.045, 6.851, 3.956], [3.276, 11.041, 3.426], [5.448, 0.031, 10.515], [9.245, 6.055, 10.108], [1.156, 6.451, 4.559], [11.142, 8.557, 4.048], [3.905, 1.17, 8.428], [2.851, 3.546, 7.677], [7.668, 6.926, 6.422], [10.951, 4.256, 4.613], [2.475, 2.558, 10.138], [8.228, 4.219, 5.407], [2.534, 6.825, 0.584], [5.33, 3.567, 4.043], [2.043, 4.158, 5.375], [9.062, 1.267, 9.528], [2.31, 8.758, 4.338], [1.129, 2.766, 0.875], [9.096, 9.199, 2.598], [2.246, 5.989, 7.435], [4.34, 1.378, 4.929], [4.116, 5.732, 2.55], [8.463, 8.692, 8.141], [4.815, 3.574, 9.255], [4.919, 7.677, 6.985], [10.016, 11.266, 0.488], [0.468, 2.094, 3.338], [1.536, 4.423, 2.846], [1.226, 9.108, 0.247], [2.006, 0.366, 0.406], [9.352, 8.317, 11.251], [1.241, 7.462, 9.589]], "Si": [[5.492, 2.461, 5.19], [1.009, 8.026, 4.926], [8.623, 2.331, 8.424], [1.438, 1.705, 11.067], [8.547, 4.6, 10.067], [5.445, 4.181, 10.745], [10.527, 2.978, 3.686], [4.012, 6.367, 1.071], [9.728, 6.737, 0.151], [1.268, 7.53, 11.205], [10.226, 0.353, 10.297], [6.617, 11.004, 0.122], [8.807, 4.209, 1.446], [4.895, 9.084, 1.644], [2.423, 10.204, 0.006], [8.406, 2.614, 5.499], [1.054, 4.889, 4.327], [3.625, 9.649, 4.186], [9.532, 8.405, 3.951], [1.573, 2.851, 2.41], [8.055, 8.555, 6.602], [5.94, 3.584, 7.949], [3.973, 1.125, 3.371], [5.231, 9.292, 6.77], [2.84, 4.774, 6.623], [3.383, 2.585, 8.832]]}}, "structure_relaxed_by_dft": {"cubic_cell_side_angstrom": 11.369, "positions_angstrom": {"Al": [[4.335, 11.052, 9.239], [1.452, 7.397, 7.917], [9.18, 9.824, 0.988], [8.936, 9.302, 9.674], [8.057, 5.888, 4.963], [4.821, 5.199, 4.025]], "Ge": [[6.401, 2.213, 1.565], [5.806, 6.305, 6.441]], "O": [[6.995, 2.503, 8.468], [5.06, 7.618, 0.983], [9.407, 2.067, 4.361], [5.364, 2.927, 0.353], [7.394, 3.617, 2.041], [9.994, 3.677, 2.349], [5.391, 1.208, 2.568], [6.255, 6.064, 4.673], [7.882, 10.149, 10.889], [10.284, 10.353, 9.458], [4.227, 9.882, 5.658], [8.919, 5.869, 1.289], [9.028, 2.058, 6.9], [5.196, 3.04, 6.676], [9.035, 3.676, 11.319], [11.321, 6.74, 0.41], [3.004, 2.207, 2.675], [6.193, 10.004, 1.341], [6.917, 4.691, 10.279], [6.246, 5.149, 7.711], [3.602, 9.79, 1.029], [2.928, 10.233, 9.861], [6.741, 9.395, 6.21], [4.515, 5.349, 11.262], [5.112, 10.0, 8.159], [9.08, 3.863, 8.755], [9.089, 8.971, 5.436], [0.879, 8.221, 6.536], [7.346, 0.966, 0.796], [4.204, 5.386, 5.812], [0.159, 1.324, 10.174], [6.984, 1.863, 5.232], [4.716, 8.898, 3.247], [9.058, 6.85, 3.963], [3.271, 11.044, 3.43], [5.458, 0.035, 10.52], [9.251, 6.058, 10.118], [1.145, 6.451, 4.568], [11.15, 8.562, 4.04], [3.93, 1.182, 8.435], [2.863, 3.562, 7.69], [7.671, 6.928, 6.426], [10.968, 4.242, 4.636], [2.478, 2.547, 10.143], [8.224, 4.218, 5.415], [2.538, 6.83, 0.582], [5.328, 3.57, 4.041], [2.064, 4.163, 5.374], [9.06, 1.261, 9.534], [2.319, 8.745, 4.331], [1.126, 2.773, 0.868], [9.091, 9.204, 2.601], [2.253, 6.006, 7.425], [4.328, 1.388, 4.927], [4.119, 5.74, 2.553], [8.458, 8.704, 8.151], [4.818, 3.578, 9.267], [4.926, 7.683, 6.986], [10.023, 11.273, 0.496], [0.458, 2.095, 3.328], [1.534, 4.424, 2.852], [1.233, 9.113, 0.241], [2.0, 0.365, 0.411], [9.359, 8.328, 11.262], [1.247, 7.452, 9.591]], "Si": [[5.487, 2.465, 5.191], [1.009, 8.031, 4.922], [8.625, 2.327, 8.43], [1.434, 1.705, 11.073], [8.556, 4.598, 10.077], [5.452, 4.184, 10.75], [10.527, 2.979, 3.693], [4.016, 6.371, 1.071], [9.732, 6.746, 0.153], [1.272, 7.532, 11.209], [10.227, 0.353, 10.307], [6.625, 11.014, 0.126], [8.809, 4.222, 1.456], [4.902, 9.089, 1.643], [2.428, 10.213, 0.007], [8.399, 2.609, 5.498], [1.058, 4.888, 4.335], [3.624, 9.653, 4.188], [9.539, 8.408, 3.951], [1.567, 2.854, 2.405], [8.06, 8.56, 6.607], [5.941, 3.588, 7.959], [3.965, 1.124, 3.368], [5.234, 9.298, 6.772], [2.852, 4.783, 6.626], [3.39, 2.591, 8.841]]}}, "run_times": ["melt and quench on the learned potential PET-MAD-S 1.6 (with VASP's single points, to correct its pressure), 6 runs (99 to 102 atoms): 4,592 to 7,268 s each on 4 vCPUs (AMD EPYC, Intel Xeon).", "r²SCAN+rVV10 relaxation in VASP, 6 runs (99 to 102 atoms): 471 to 1,188 s each on 16 vCPUs (AMD EPYC, Intel Xeon).", "r²SCAN response to a field in VASP, 4 runs (99 to 102 atoms): 878 to 2,991 s each on 16 vCPUs (AMD EPYC, Intel Xeon).", "r²SCAN+rVV10 force constants in VASP, 4 runs (99 to 102 atoms): 1,044 to 2,287 s each on 16 vCPUs (AMD EPYC, Intel Xeon).", "r²SCAN+rVV10 elastic constants in VASP, 6 runs (99 to 102 atoms): 1,814 to 2,762 s each on 16 vCPUs (AMD EPYC, Intel Xeon).", "HSE06 levels in VASP, 4 runs (99 to 102 atoms): 152 to 215 s each on 16 vCPUs (AMD EPYC, Intel Xeon).", "r²SCAN optical spectrum in VASP, 4 runs (99 to 102 atoms): 567 to 1,189 s each on 16 vCPUs (AMD EPYC, Intel Xeon).", "r²SCAN response to a field in VASP (again, by damped steps, as the Born charges had missed their sum rule), 2 runs (102 atoms): 2,845 to 2,928 s each on 16 vCPUs (AMD EPYC)."]}